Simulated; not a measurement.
{"material": "amorphous Nb₀.₉B₀.₁O₂.₄ on SiGe", "family": "amorphous insulators on silicon, germanium and other cubic channels", "design": {"channel": "SiGe", "host": "Nb", "guest": "B", "share": 0.1, "nitrogen": 0}, "what": "one cell of amorphous Nb₀.₉B₀.₁O₂.₄", "formula": "Nb27B3O72", "method": "Quenched from the melt with the learned potential PET-MAD, which also gave the vibrations, and relaxed with its cell in r²SCAN (our DFT code). The gap with vibrations is from one snapshot, so its difference from the gap at rest is noisy. A gap is at Γ. It passes over one filled level for every 20 anions, and up to as many empty ones that are spread over fewer than ten atoms. Our DFT code is version 0.2.0, and VASP is version 6.6.1, in our patched build r10. PET-MAD gives forces in two ways, as the gradient of its energy and by a quicker direct prediction, which needn't agree with it. This cell was quenched with the gradient, and the glasses in the method's own check against measurements with the direct forces. The optical permittivity is from r²SCAN in VASP.", "check_against_measurements": {"summary": "This method failed its check, against internal photoemission from one group on 12 channels and photoemission from seven groups on silicon. Between channels, a change in the insulator's conduction edge over the channel's valence edge was 0.68 eV off (root mean square), where 0.5 was allowed and predicting no change gives 0.70. A change of insulator was 0.69 eV off for electrons, against 0.64, and 0.87 for holes, against 0.92. Without silica, both were about twice as far off as predicting no change. Against internal photoemission, the conduction edges of insulators other than silica lay 0.5 eV too low on silicon, on average, and 0.5 eV too high on germanium. Barriers for holes were 0.7 eV too high on average, and Al₂O₃'s and HfO₂'s on silicon 0.9 to 2.3 eV too high. Nine of the alloy channels weren't compared, SiGe among them. The channel's gap, which the barrier for electrons subtracts, is unchecked, as are the density, the permittivity and the bonds.", "properties": {}}, "caveats": ["By our own rule, a cell is partly crystallised if its cations' strongest Bragg peak is over half a perfect crystal's. Glassy ones have 0.15 to 0.4 of it, and some lie between.", "The hybrid's gaps of these glasses can miss those of real films by about 2 eV either way. Silica's is 9.9 eV against a measured 8.9 (Afanas'ev and Stesmans, 2000)."], "quench_ps": 14.1, "partly_crystallised": false, "density_g_cm3": 3.908, "optical_permittivity_zz": 4.372, "gap_ev": {"r2scan": 3.448, "hse06": 4.463, "dielectric_dependent_pbe0": 5.031, "dielectric_dependent_pbe0_with_vibrations": 4.654}, "cations": {"B": {"anions_around": 3.333, "median_bond_angstrom": 1.385}, "Nb": {"anions_around": 5.296, "median_bond_angstrom": 1.94}}, "largest_force_left_ev_angstrom": 0.045, "structure_from_learned_potential": {"lattice_angstrom": [[11.626, 0.0, 0.0], [0.0, 11.626, 0.0], [0.0, 0.0, 11.626]], "sites_fractional": [["O", 0.5325, 0.8275, 0.0436], ["Nb", 0.3275, 0.4486, 0.5643], ["Nb", 0.9325, 0.1372, 0.537], ["O", 0.2712, 0.594, 0.5213], ["Nb", 0.8725, 0.5333, 0.4818], ["O", 0.5315, 0.4125, 0.0582], ["O", 0.6303, 0.5916, 0.7415], ["Nb", 0.903, 0.9115, 0.0726], ["O", 0.2086, 0.4725, 0.702], ["O", 0.9102, 0.4227, 0.3629], ["Nb", 0.3844, 0.8625, 0.9857], ["O", 0.5018, 0.3975, 0.2956], ["O", 0.1563, 0.392, 0.2564], ["O", 0.7539, 0.8345, 0.3977], ["O", 0.0817, 0.9374, 0.7923], ["Nb", 0.5798, 0.9043, 0.7387], ["O", 0.7941, 0.6158, 0.6171], ["O", 0.3563, 0.0054, 0.0437], ["Nb", 0.1913, 0.2808, 0.3674], ["O", 0.1073, 0.6113, 0.8818], ["O", 0.3638, 0.3072, 0.6624], ["Nb", 0.3824, 0.7648, 0.2557], ["O", 0.2803, 0.0705, 0.7323], ["O", 0.6423, 0.0497, 0.7589], ["O", 0.7048, 0.8262, 0.6419], ["O", 0.8444, 0.9915, 0.9171], ["O", 0.5271, 0.0832, 0.2819], ["O", 0.671, 0.1865, 0.9365], ["O", 0.9501, 0.4477, 0.7675], ["O", 0.9487, 0.8549, 0.2254], ["Nb", 0.9143, 0.8368, 0.3809], ["O", 0.0522, 0.7725, 0.458], ["Nb", 0.9295, 0.3783, 0.9117], ["O", 0.0094, 0.8288, 0.9855], ["O", 0.5465, 0.6286, 0.9428], ["O", 0.2821, 0.1723, 0.2772], ["O", 0.9687, 0.2849, 0.5843], ["Nb", 0.6668, 0.7189, 0.0091], ["O", 0.4425, 0.537, 0.6692], ["Nb", 0.1772, 0.9667, 0.6674], ["O", 0.8848, 0.2292, 0.8754], ["O", 0.134, 0.2632, 0.7459], ["O", 0.0812, 0.0579, 0.5876], ["O", 0.9284, 0.9811, 0.4418], ["O", 0.3554, 0.3367, 0.4278], ["Nb", 0.5301, 0.256, 0.9638], ["Nb", 0.0713, 0.3986, 0.6593], ["O", 0.3429, 0.5695, 0.8896], ["O", 0.4609, 0.6198, 0.2277], ["Nb", 0.6124, 0.546, 0.5797], ["Nb", 0.5637, 0.4961, 0.1868], ["O", 0.5149, 0.8233, 0.3491], ["Nb", 0.7826, 0.7134, 0.7521], ["O", 0.5008, 0.8826, 0.5974], ["O", 0.4935, 0.4466, 0.4976], ["Nb", 0.0948, 0.7768, 0.8486], ["O", 0.5418, 0.3829, 0.8425], ["O", 0.3207, 0.7651, 0.1061], ["Nb", 0.6076, 0.8468, 0.4737], ["O", 0.9313, 0.7561, 0.7654], ["O", 0.0751, 0.3793, 0.9637], ["O", 0.0115, 0.5066, 0.169], ["O", 0.4313, 0.1797, 0.8659], ["O", 0.6701, 0.8156, 0.8468], ["Nb", 0.7864, 0.1036, 0.8303], ["Nb", 0.2926, 0.2345, 0.7793], ["O", 0.0682, 0.1954, 0.3999], ["O", 0.8404, 0.4335, 0.0301], ["B", 0.481, 0.3561, 0.4085], ["O", 0.8, 0.1801, 0.4557], ["Nb", 0.3919, 0.08, 0.201], ["Nb", 0.6522, 0.143, 0.381], ["O", 0.7209, 0.4544, 0.5025], ["B", 0.8475, 0.1508, 0.1863], ["Nb", 0.873, 0.4142, 0.2048], ["Nb", 0.4934, 0.5308, 0.8282], ["O", 0.2856, 0.3488, 0.9015], ["O", 0.7654, 0.8428, 0.0773], ["O", 0.9052, 0.0657, 0.13], ["O", 0.4488, 0.8809, 0.8309], ["Nb", 0.2097, 0.4942, 0.9366], ["O", 0.1762, 0.3667, 0.516], ["O", 0.6351, 0.0151, 0.4718], ["Nb", 0.1969, 0.7459, 0.516], ["O", 0.7802, 0.6504, 0.9092], ["O", 0.1597, 0.7701, 0.6786], ["O", 0.4668, 0.194, 0.0958], ["O", 0.2666, 0.7342, 0.3551], ["B", 0.122, 0.4721, 0.1749], ["O", 0.7456, 0.1361, 0.2398], ["O", 0.5924, 0.6737, 0.4975], ["O", 0.719, 0.4378, 0.2321], ["O", 0.8588, 0.0963, 0.6799], ["O", 0.2397, 0.8103, 0.9038], ["O", 0.2584, 0.8926, 0.5331], ["O", 0.3527, 0.9344, 0.2533], ["O", 0.5562, 0.2588, 0.4337], ["O", 0.6699, 0.6266, 0.1365], ["O", 0.2049, 0.5108, 0.0984], ["O", 0.0112, 0.5248, 0.5613], ["O", 0.9002, 0.258, 0.1827], ["O", 0.8784, 0.6572, 0.3895]]}, "structure_after_r2scan": {"lattice_angstrom": [[11.418, 0.283, 0.168], [0.283, 11.775, -0.236], [0.168, -0.236, 11.686]], "sites_fractional": [["O", 0.5263, 0.8371, 0.0523], ["Nb", 0.3265, 0.4399, 0.5653], ["Nb", 0.9327, 0.1392, 0.536], ["O", 0.2639, 0.574, 0.502], ["Nb", 0.8767, 0.5375, 0.4737], ["O", 0.5236, 0.421, 0.0588], ["O", 0.632, 0.5873, 0.7323], ["Nb", 0.9065, 0.9078, 0.0715], ["O", 0.2061, 0.471, 0.6982], ["O", 0.9104, 0.4128, 0.3597], ["Nb", 0.379, 0.8598, 0.9893], ["O", 0.4986, 0.409, 0.2941], ["O", 0.1499, 0.3948, 0.2692], ["O", 0.7572, 0.8272, 0.4073], ["O", 0.0915, 0.9182, 0.7721], ["Nb", 0.578, 0.9146, 0.7446], ["O", 0.7985, 0.6261, 0.6045], ["O", 0.3432, 0.0062, 0.0432], ["Nb", 0.1867, 0.279, 0.3694], ["O", 0.1022, 0.6053, 0.8998], ["O", 0.3704, 0.3045, 0.6616], ["Nb", 0.3758, 0.7791, 0.2609], ["O", 0.2849, 0.0796, 0.7429], ["O", 0.6462, 0.0524, 0.7693], ["O", 0.6959, 0.8254, 0.6422], ["O", 0.8454, 0.9955, 0.9201], ["O", 0.5406, 0.0794, 0.2596], ["O", 0.6754, 0.2014, 0.9386], ["O", 0.9435, 0.451, 0.7748], ["O", 0.9458, 0.8516, 0.2231], ["Nb", 0.9179, 0.8339, 0.3803], ["O", 0.0466, 0.7708, 0.4751], ["Nb", 0.931, 0.375, 0.9131], ["O", 0.0163, 0.8301, 0.9799], ["O", 0.5311, 0.6549, 0.9274], ["O", 0.2853, 0.1745, 0.2747], ["O", 0.9648, 0.2838, 0.5923], ["Nb", 0.6641, 0.7233, 0.0037], ["O", 0.434, 0.5411, 0.6697], ["Nb", 0.1845, 0.9828, 0.6685], ["O", 0.8942, 0.2266, 0.8752], ["O", 0.1347, 0.2727, 0.7542], ["O", 0.0908, 0.0671, 0.5792], ["O", 0.9308, 0.9771, 0.441], ["O", 0.3574, 0.3362, 0.4231], ["Nb", 0.5262, 0.267, 0.9617], ["Nb", 0.067, 0.3976, 0.6624], ["O", 0.3368, 0.56, 0.8987], ["O", 0.4559, 0.6314, 0.2311], ["Nb", 0.605, 0.5507, 0.5726], ["Nb", 0.5586, 0.5042, 0.1872], ["O", 0.5122, 0.8287, 0.3549], ["Nb", 0.7809, 0.7118, 0.7493], ["O", 0.4984, 0.9091, 0.6028], ["O", 0.4947, 0.4416, 0.4989], ["Nb", 0.103, 0.7564, 0.8395], ["O", 0.5411, 0.3927, 0.8427], ["O", 0.3099, 0.7753, 0.1128], ["Nb", 0.6031, 0.852, 0.4784], ["O", 0.928, 0.7539, 0.7701], ["O", 0.0766, 0.3821, 0.9712], ["O", 0.0053, 0.5044, 0.1734], ["O", 0.4445, 0.1845, 0.8559], ["O", 0.6717, 0.8212, 0.8471], ["Nb", 0.7921, 0.1059, 0.8331], ["Nb", 0.2989, 0.2407, 0.7818], ["O", 0.0627, 0.1961, 0.3961], ["O", 0.8359, 0.4314, 0.0311], ["B", 0.4824, 0.3581, 0.4006], ["O", 0.799, 0.1761, 0.4546], ["Nb", 0.3977, 0.0823, 0.191], ["Nb", 0.6582, 0.1356, 0.3689], ["O", 0.722, 0.4642, 0.4913], ["B", 0.8657, 0.1453, 0.1789], ["Nb", 0.8714, 0.4112, 0.2055], ["Nb", 0.4904, 0.5389, 0.8246], ["O", 0.2927, 0.3467, 0.9129], ["O", 0.7662, 0.8399, 0.0698], ["O", 0.9336, 0.0614, 0.1221], ["O", 0.4462, 0.8875, 0.8366], ["Nb", 0.207, 0.4906, 0.9568], ["O", 0.1781, 0.3489, 0.5239], ["O", 0.6319, 0.0157, 0.4604], ["Nb", 0.1902, 0.725, 0.5274], ["O", 0.7739, 0.6431, 0.8998], ["O", 0.152, 0.7044, 0.6838], ["O", 0.4594, 0.1992, 0.0874], ["O", 0.2653, 0.7499, 0.3685], ["B", 0.1187, 0.471, 0.188], ["O", 0.7649, 0.1227, 0.2353], ["O", 0.5767, 0.681, 0.5025], ["O", 0.7165, 0.4532, 0.2365], ["O", 0.8622, 0.0954, 0.6781], ["O", 0.2455, 0.7938, 0.8944], ["O", 0.2593, 0.8635, 0.5753], ["O", 0.3552, 0.9451, 0.2542], ["O", 0.5616, 0.2598, 0.4129], ["O", 0.66, 0.6269, 0.1209], ["O", 0.2072, 0.5092, 0.1176], ["O", 0.0121, 0.5154, 0.5572], ["O", 0.9016, 0.2553, 0.1727], ["O", 0.8942, 0.6508, 0.3765]]}, "run_times": ["r²SCAN and HSE06 on the channel's crystal in our DFT code (8 atoms): 40 s on 16 vCPUs (AMD EPYC).", "melt and quench of the insulator on the channel with PET-MAD, 10 runs (220 atoms): 597 to 1,780 s each on 16 vCPUs (AMD EPYC, Intel Xeon).", "r²SCAN relaxation of the stack in our DFT code, 10 runs (220 atoms): 299 to 1,077 s each on 16 vCPUs (AMD EPYC, Intel Xeon).", "melt, quench and vibrations of the glass with PET-MAD, on its energy's gradient, 6 runs (102 atoms): 3,008 to 3,719 s each on 4 vCPUs (AMD EPYC).", "r²SCAN relaxation of the glass in our DFT code, 6 runs (102 atoms): 247 to 1,362 s each on 16 vCPUs (AMD EPYC, Intel Xeon).", "levels of the glass in our DFT code, once with HSE06 and twice with dielectric-dependent PBE0, 6 runs (102 atoms): 253 to 508 s each on 16 vCPUs (AMD EPYC)."]}